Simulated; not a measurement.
{"formula": "WRu3", "space_group": "P-6m2", "property": "Mössbauer parameters", "of": {"nucleus": "99Ru"}, "method": {"name": "r²SCAN", "program": "dft", "known_error": "In our tests its isomer shifts missed 11 measured ones by 0.06 mm/s on average, of a range of 1.9."}, "notes": ["The parameters are for atoms at rest. Velocities are for the γ ray of 89.4 keV. The coupling is eQVzz, for the excited level's tabulated quadrupole moment Q of +231 mb (Stone, IAEA, INDC(NDS)-0833, 2021). A site's number counts its element's sites in the structure's order.", "The isomer shift is against Ru metal, from the density at the nucleus by a straight line that is fitted to the measured shifts of 11 sites. Four of those are complex ions, which we calculated in salts of our own choice. We haven't compared this nucleus's calculated couplings with measured ones.", "Spin–orbit coupling is left out, which can move the gradients at and beside W. In our tests it moved some heavy elements' by next to nothing, and Bi's in Bi₂Se₃ by over half."], "caution": "The crystal's structure or ground state is in some doubt; see the notes after the results.", "values": {"sites": {"Ru1": {"isomer_shift_mm_per_s": 0.02, "quadrupole_coupling_mm_per_s": -0.22, "Vzz_1e21_V_per_m2": -2.89, "asymmetry": 0, "Vzz_axis": "along c"}, "Ru2": {"isomer_shift_mm_per_s": 0.01, "quadrupole_coupling_mm_per_s": -0.24, "Vzz_1e21_V_per_m2": -3.07, "asymmetry": 0, "Vzz_axis": "along c"}}, "mean_isomer_shift_mm_per_s": 0.01}, "structure": {"cell": {"a": 2.737, "c": 8.707}, "sites": [["W", "1a", 0, 0, 0], ["Ru", "1b", 0, 0, 0.5], ["Ru", "2h", "1/3", "2/3", 0.2563]], "relaxed_in": "r²SCAN", "starting_structure": "an ordered model of a disordered alloy, made by putting other elements into a structure from the Materials Project or the Crystallography Open Database and relaxing it with the learned potential PET-OMat"}, "ground_state": {"method": "r²SCAN", "program": "dft", "energy_above_hull_meV_per_atom": 131, "magnetic_order": "none"}, "notes_on_the_results": {"notes": ["By Löwdin's projections, Ru1's d orbitals hold 7.19 electrons, and dxy + dx²−y² − (dxz + dyz)/2 − dz² is 0.00, with z along the axis of Vzz; Ru2's d orbitals hold 7.22 electrons, and dxy + dx²−y² − (dxz + dyz)/2 − dz² is −0.03, with z along the axis of Vzz. These counts move charge from anions to cations, so they compare only between sites with like neighbours, and to about 0.03 electron. A positive imbalance makes Vzz more positive, but uneven p orbitals, which aren't counted, often outweigh it.", "The remaining notes are on the crystal's structure and ground state.", "The crystal lies 131 meV per atom above another structure of this formula, one from the Materials Project in space group P6_3/mmc."]}, "run_times": {"this_property": ["r²SCAN single point with electric field gradients (4 atoms, 21,853 k-points): 17 s on 16 vCPUs (AMD EPYC).", "r²SCAN single point with electric field gradients (4 atoms, 9,000 k-points): 24 s on 4 vCPUs (AMD EPYC).", "r²SCAN single point (4 atoms, 4,608 k-points): 21 s on 4 vCPUs (AMD EPYC).", "Together these used 7.5 vCPU-minutes."]}}